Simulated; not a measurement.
{"formula": "Cs3La3CeS8", "space_group": "R-3m", "property": "electric field gradients and quadrupole couplings", "method": {"name": "r²SCAN+rVV10", "program": "dft", "known_error": "In our tests on 74 crystals, 83 quadrupole couplings of various elements lay typically 10% from the measured ones, and within 25% four times in five, though small ones can be far off."}, "notes": ["The gradients are for atoms at rest. Vzz is the tensor's principal value of largest size. A coupling is the size of eQVzz/h, for the isotope's tabulated quadrupole moment Q (Stone, IAEA, INDC(NDS)-0833, 2021). A site's number counts its element's sites in the structure's order.", "Spin–orbit coupling is left out, which can move the gradients at and beside Ce. In our tests it moved some heavy elements' by next to nothing, and Bi's in Bi₂Se₃ by over half.", "The remaining notes are on the crystal's structure and ground state.", "r²SCAN leaves the 4f electron of trivalent Ce at the Fermi level, which can make an insulator a metal. A partly filled 4f shell has several states in r²SCAN, and a calculation can end in one that is up to 0.1 eV per atom above the lowest.", "The gap in r²SCAN+rVV10 is typically 20 to 30% too narrow, by our tests."], "caution": "Some of these results are doubtful; see the notes after them.", "values": {"sites": {"Cs": {"Vzz_1e21_V_per_m2": -12.7, "asymmetry": 0.32, "isotope": "133Cs", "quadrupole_coupling_size_MHz": 1.05, "highest_NQR_line_MHz": 0.224}, "La": {"Vzz_1e21_V_per_m2": 8.41, "asymmetry": 0.15, "Vzz_axis": "at 72° to its shortest bond (to S)", "isotope": "139La", "quadrupole_coupling_size_MHz": 41.9, "highest_NQR_line_MHz": 8.96}, "Ce": {"Vzz_1e21_V_per_m2": 8.36, "asymmetry": 0.0}, "S1": {"Vzz_1e21_V_per_m2": 0.87, "asymmetry": 0.0, "isotope": "33S", "quadrupole_coupling_size_MHz": 1.45, "highest_NQR_line_MHz": 0.727}, "S2": {"Vzz_1e21_V_per_m2": 0.8, "asymmetry": 0.86, "isotope": "33S", "quadrupole_coupling_size_MHz": 1.35, "highest_NQR_line_MHz": 0.753}}}, "structure": {"cell": {"a": 8.499, "c": 24.327}, "sites": [["Cs", "9d", 0.5, 0, 0.5], ["La", "9e", 0.5, 0, 0], ["Ce", "3a", 0, 0, 0], ["S", "6c", 0, 0, 0.2708], ["S", "18h", 0.1584, 0.8416, 0.0599]], "relaxed_in": "r²SCAN+rVV10", "starting_structure": "a calculated one from the Alexandria database"}, "ground_state": {"method": "r²SCAN+rVV10", "program": "dft", "energy_above_hull_meV_per_atom": 29, "magnetic_order": "none"}, "notes_on_the_results": {"notes": ["Among the atoms of La, Vzz lies along 3 different directions.", "Where the asymmetry is near 1, Vzz's sign and axis say little.", "The remaining notes are on the crystal's structure and ground state.", "Its Ce comes out tetravalent, with no moment, which is doubtful in a compound without N, O, F or Cl: in our tests Ce was trivalent in all 30 such compounds that had a gap and a measured structure, though most of their formulas ask for that. So the real crystal, if it exists, may have moments on Ce, and then a narrower gap or none, whatever the method's usual error."]}, "run_times": {"this_property": ["r²SCAN+rVV10 single point with electric field gradients (15 atoms, 108 k-points): 22 s on 16 vCPUs (Intel Xeon)."]}}